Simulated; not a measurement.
{"formula": "ScNiRhPt", "space_group": "Pmmm", "property": "plasma frequency and Fermi velocity", "method": {"name": "r²SCAN", "program": "The DFT code and BoltzTraP2 26.3.1", "known_error": "In our tests on 28 metals, its plasma frequencies missed the measured ones by 13% in the median and were mostly too high, most of all in the magnets Fe and FeSn, at 1.7 and 2.6 times the measured."}, "notes": ["BoltzTraP2 interpolated the bands from 546 irreducible k-points. The sums over the Fermi surface are at 300 K, without spin–orbit coupling. The plasma frequency is Drude's, unscreened. All electrons are taken to have one mean free path λ, which isn't calculated. Correlations that make electrons heavier are left out.", "These are the figures of the magnetic order that is given, and can change much with that order.", "The remaining notes are on the crystal's structure and ground state.", "r²SCAN can give a metal moments that are too large, or that the real one lacks, and can choose the wrong order."], "structure": {"cell": {"a": 3.734, "b": 3.877, "c": 3.995}, "sites": [["Sc", "1a", 0, 0, 0], ["Ni", "1g", 0, 0.5, 0.5], ["Rh", "1f", 0.5, 0.5, 0], ["Pt", "1d", 0.5, 0, 0.5]], "relaxed_in": "r²SCAN", "starting_structure": "a calculated one from the Alexandria database"}, "values": {"plasma_frequency_eV": 5.02, "rms_fermi_velocity_1e5_m_per_s": 4.63, "resistivity_times_mean_free_path_1e-16_ohm_m2": 9.83, "lowest_plasma_frequency_eV": 4.77, "highest_plasma_frequency_eV": 5.15, "resistivity_times_mean_free_path_along_best_axis_1e-16_ohm_m2": 9.58, "resistivity_times_mean_free_path_along_worst_axis_1e-16_ohm_m2": 10.3, "spin_polarisation_of_current_percent": -6}, "ground_state": {"method": "r²SCAN", "program": "dft", "energy_above_hull_meV_per_atom": 4, "magnetic_order": "ferromagnetic"}, "notes_on_the_results": {"notes": ["The plasma frequency is 5.15 eV along b, 5.13 along c and 4.77 along a, with a root mean square of 5.02.", "The resistivity times λ is 9.58 × 10⁻¹⁶ Ω m² along c, 9.65 along b and 10.3 along a, with a harmonic mean of 9.83.", "The mean plasma frequency is 3.44 eV for the majority spin and 3.66 eV for the minority spin, which add in squares. In these sums the two spins have 0.19 and 0.46 states per eV and atom, with root-mean-square velocities of 5.81 and 4.02 × 10⁵ m/s. With one relaxation time, the current's spin polarisation is 6%, in favour of the minority spin."]}, "run_times": {"this_property": ["r²SCAN single point with band energies, 3 runs (4 atoms, 3,640 k-points, spin-polarised): from 16 s (bands at 220 k-points) to 22 s (bands at 320 k-points) on 16 vCPUs (AMD EPYC), summing to 59 s.", "BoltzTraP2, band interpolation and Boltzmann transport, 2 runs (4 atoms, 11 bands): 12 s (220 irreducible k-points) and 13 s (546 irreducible k-points) on 4 vCPUs (AMD EPYC).", "Together these used 17 vCPU-minutes."]}}